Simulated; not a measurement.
{"formula": "Sc2IrAl3", "space_group": "P6_3/mmc", "property": "relaxed structure and formation energy", "method": {"name": "r²SCAN", "program": "dft", "known_error": "On alloys and other crystals with few anions or none in our tests, it missed measured formation enthalpies by 0.05 eV per atom and volumes by 1.5% on average. Its competing phases and elements may have used any of our builds. Put on one zero, their energies agreed within 0.13 meV per atom in nine of ten, but about one magnetic run in fifty ended in another state."}, "notes": ["A learned potential took the relaxation's first steps, and DFT finished it. No distortion of lower symmetry was looked for, except any that an order of spins or orbitals brings, so the crystal may be unstable against one.", "The values with spin–orbit coupling rest on a further run, with no atom moved and the spins started along c. All the others leave it out.", "The hull is built from a list of measured and predicted phases of these elements, in the same method. Most of those were relaxed by a learned potential and then loosely by DFT, which in a few left the potential's cell as it was.", "In our tests the cohesive energies of 22 transition metals missed by 0.4 eV per atom on average, and a compound carries its elements' errors in proportion.", "The states at the Fermi level are averaged over about 0.1 eV.", "The formation energy is relative to hcp Sc (ferromagnetic in r²SCAN, unlike the real metal; the moments lower that metal by about 40 meV per Sc atom), fcc Ir and fcc Al.", "Our list of phases has no other structure of this formula, so none was compared."], "caution": "Some of these results are doubtful; see the notes after them.", "values": {"formation_energy_eV_per_atom": -0.871, "energy_above_hull_meV_per_atom": 0, "cohesive_energy_eV_per_atom": 5.2, "band_gap_eV": 0.0, "states_at_fermi_level_per_eV_per_atom": 0.25, "unenhanced_sommerfeld_coefficient_mJ_per_K2_per_mol_of_atoms": 0.59, "density_g_per_cm3": 5.9, "volume_Å3_per_atom": 17.04, "magnetic_order": "ferromagnetic", "kind_of_order_is_decided_in_this_method": false, "net_moment_μB_per_formula_unit": 0.27, "formation_energy_with_spin_orbit_eV_per_atom": -0.868, "band_gap_with_spin_orbit_eV": 0.0, "dimensions_of_bonding": 3, "is_polar": false, "nearest_neighbours_Å": {"Ir–Al": 2.6, "Sc–Al": 3.01}, "neighbours": {"Sc": "9 Al (3 at 3.01 and 6 at 3.11 Å), 3 Ir at 3.09 Å and 4 Sc (3 at 3.20 and 1 at 3.27 Å)", "Ir": "6 Al at 2.60 Å and 6 Sc at 3.09 Å [icosahedron]", "Al": "2 Ir at 2.60 Å, 4 Al (2 at 2.63 and 2 at 2.65 Å) and 6 Sc (2 at 3.01 and 4 at 3.11 Å) [icosahedron]"}, "lowest_mixture_of_other_formulas": [{"formula": "Sc6Ir5Al7", "space_group": "P6_3/mcm", "share_of_atoms": 0.6, "formation_energy_eV_per_atom": -1.045, "structure_is_from": "OQMD"}, {"formula": "ScAl2", "space_group": "Fd-3m", "share_of_atoms": 0.4, "formation_energy_eV_per_atom": -0.53, "structure_is_from": "the Materials Project"}], "energy_above_that_mixture_meV_per_atom": -31}, "structure": {"cell": {"a": 5.286, "c": 8.45}, "sites": [["Sc", "4f", "1/3", "2/3", 0.0564], ["Ir", "2a", 0, 0, 0], ["Al", "6h", 0.8339, 0.6678, 0.25]], "relaxed_in": "r²SCAN", "before_relaxation": {"source": "a calculated one from the Open Quantum Materials Database", "space_group": "P6_3/mmc", "cell": {"a": 5.311, "c": 8.476}, "sites": [["Sc", "4f", "1/3", "2/3", 0.0558], ["Ir", "2a", 0, 0, 0], ["Al", "6h", 0.8335, 0.667, 0.25]]}}, "notes_on_the_results": {"notes": ["The relaxed crystal is itself among the listed phases, one from OQMD.", "The magnetic order is undecided, since the lowest states are too close to rank with confidence. DFT often gives a metal weak moments that the real one lacks, so this one's may not be real.", "Its electrons could fill whole bands, but these overlap the next by at least 1.09 eV.", "Its states at the Fermi level have no value with spin–orbit coupling, since the ground state and the further runs with it and without it don't all have the same net moment, which may or may not be the coupling's doing."]}, "run_times": {"relaxation_and_ground_state": ["The learned potential PET-MAD, first guess at the structure, which DFT may not use (12 atoms): 11 s on 4 vCPUs (AMD EPYC).", "r²SCAN single point, 7 runs (12 atoms): from 7 s (320 k-points, light settings) to 25 s (320 k-points, spin-polarised, light settings) on 4 vCPUs (AMD EPYC), summing to 2.0 min.", "r²SCAN single point, 4 runs (spin-polarised): from 7 s (12 atoms, 320 k-points, light settings) to 50 s (24 atoms, 160 k-points, light settings) on 16 vCPUs (AMD EPYC), summing to 1.9 min.", "r²SCAN relaxation, 2 runs (12 atoms): 8 s (600 k-points, 4 steps) and 15 s (245 k-points, spin-polarised, 5 steps) on 16 vCPUs (AMD EPYC).", "r²SCAN single point with band energies (12 atoms, 600 k-points, bands at 112 k-points, spin-polarised): 18 s on 16 vCPUs (AMD EPYC).", "r²SCAN single point with density of states, 2 runs (12 atoms, 144 k-points, 1,152-point k-mesh for the density of states, spin-polarised): 15 s each on 16 vCPUs (AMD EPYC).", "r²SCAN+SOC single point with density of states (12 atoms, 144 k-points, 1,152-point k-mesh for the density of states): 28 s on 16 vCPUs (AMD EPYC).", "Together these used 65 vCPU-minutes."]}}